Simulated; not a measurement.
{"formula": "C12H14Cl2N2O2", "space_group": "C2/c", "property": "Bader charges", "method": {"name": "r²SCAN+rVV10, with Bader's analysis of the density", "program": "our DFT code", "known_error": "In our tests on over 100 crystals, our DFT code's and VASP's mean charges of an element differed by 0.01 e in the median, and by about 0.3 e at most, in perchlorates, where our DFT code's match a calculation with all the electrons."}, "notes": ["Sites are numbered by element in the order of the structure's list, and are given only where an element's atoms differ by 0.05 e or more.", "A Bader charge is not an oxidation state: in a salt it's usually smaller, and in an alloy it also counts how the atoms share the space.", "Our own script averages the atoms' charges, and gives any maximum of the density on a bond between two like atoms of a non-metal or metalloid to those atoms.", "The remaining notes are on the crystal's structure and ground state.", "In a crystal of molecules, the gap in r²SCAN+rVV10 was typically 35 to 45% narrower than by G₀W₀ in our tests."], "structure": {"cell": {"a": 20.245, "b": 7.052, "c": 9.313, "beta": 108.7}, "sites": [["C", "4e", 0, 0.11, 0.25], ["C", "4e", 0, 0.7179, 0.25], ["C", "8f", 0.0484, 0.1844, 0.8662], ["C", "8f", 0.0483, 0.0132, 0.3682], ["C", "8f", 0.0992, 0.1193, 0.4968], ["C", "8f", 0.2103, 0.4765, 0.8774], ["C", "8f", 0.2207, 0.0391, 0.6382], ["H", "4e", 0, 0.2638, 0.25], ["H", "4e", 0, 0.5645, 0.25], ["H", "8f", 0.0866, 0.2614, 0.956], ["H", "8f", 0.0927, 0.0812, 0.6052], ["H", "8f", 0.0904, 0.2721, 0.4817], ["H", "8f", 0.1819, 0.0563, 0.4086], ["H", "8f", 0.2053, 0.3233, 0.8604], ["H", "8f", 0.2048, 0.4849, 0.4861], ["O", "8f", 0.2123, 0.0506, 0.7635], ["N", "8f", 0.1708, 0.0746, 0.5071], ["Cl", "8f", 0.1397, 0.4192, 0.2303]], "relaxed_in": "r²SCAN+rVV10", "starting_structure": "a measured one from the Crystallography Open Database"}, "values": {"mean_charges_e": {"C": 0.32, "H": 0.14, "O": -1.27, "N": -1.31, "Cl": -0.29}, "charges_of_unlike_sites_e": {"C1": -0.04, "C2": -0.02, "C3": -0.05, "C4": -0.02, "C5": 0.37, "C6": 0.06, "C7": 1.57, "H1": 0.04, "H2": 0.04, "H3": 0.05, "H4": 0.08, "H5": 0.04, "H6": 0.51, "H7": 0.15, "H8": 0.11}, "mean_basin_volumes_Å3": {"C": 9.2, "H": 5.6, "O": 16.8, "N": 13.7, "Cl": 29.8}}, "ground_state": {"method": "r²SCAN+rVV10", "program": "our DFT code", "energy_above_hull_meV_per_atom": 236, "magnetic_order": "none"}, "notes_on_the_results": {"notes": ["The remaining notes are on the crystal's structure and ground state.", "Its volume ends 8% smaller than in the measured structure from which it began. The calculation leaves out thermal and zero-point expansion."]}, "run_times": {"this_property": ["Our DFT code, r²SCAN+rVV10 single point with Bader charges (64 atoms, 64 k-points): 32 s on 16 vCPUs (AMD EPYC)."]}}